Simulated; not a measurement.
{"formula": "SrPdSi3", "space_group": "I4mm", "property": "vacancy", "of": {"defect": "Si vacancy", "site": ["Si", "4b", 0, 0.5, 0.244], "charge": 0}, "method": {"name": "r²SCAN supercell, relaxed in a fixed cell", "program": "dft", "known_error": "In 25 pure metals the vacancy's energy was 0.3 eV from the measured one on average and up to 1.1 eV off; no alloy or metallic compound was checked, and of magnetic compounds only two oxides, whose O vacancies were 0.3 and 0.9 eV too high."}, "notes": ["It is in a supercell of 50 atoms that repeats every 9.6 Å.", "An element's sites are numbered in the order in which the structure lists them."], "caution": "Some of these results are doubtful; see the notes after them.", "structure": {"cell": {"a": 4.303, "c": 10.038}, "sites": [["Sr", "2a", 0, 0, 0], ["Pd", "2a", 0, 0, 0.3585], ["Si", "2a", 0, 0, 0.607], ["Si", "4b", 0, 0.5, 0.244]], "relaxed_in": "r²SCAN", "starting_structure": "a calculated one from the Materials Cloud three-dimensional crystals database, as copied in the data set Massive Atomic Diversity"}, "values": {"formation_energy_with_its_atom_put_in_its_element_eV": 0.92, "the_same_with_no_atom_moved_eV": 1.08, "element_as": "Si (space group Fd-3m)", "change_of_net_moment_muB": 0.0}, "ground_state": {"method": "r²SCAN", "program": "dft", "energy_above_hull_meV_per_atom": 8, "magnetic_order": "none"}, "notes_on_the_results": {"notes": ["Of the sites that DFT relaxed, the cheapest is Si2.", "Relaxing moves the nearest atoms: 2 Pd by 0.10 Å outwards; 2 Si by 0.03 Å outwards.", "A learned potential (PET-OMat) gave DFT its first guesses, and found no other low minimum by pushing the atoms around this vacancy. Also relaxed: Si1, 0.26 eV higher (its largest move is Si's 0.29 Å). That comparison is only on the relaxation's coarser k-points.", "The crystal lies above a mixture that has elemental Si, so Si's chemical potential in it may be above the element's, which would raise the energy by as much."]}, "run_times": {"this_property": ["The learned potential PET-OMat, relaxations of a supercell with a vacancy (49 atoms, 2 defect positions): 36 s on 16 vCPUs (AMD EPYC).", "r²SCAN relaxation in a fixed cell, 3 runs (18 k-points): from 37 s (49 atoms, 4 steps) to 41 s (49 atoms, 5 steps) on 16 vCPUs (AMD EPYC), summing to 2.0 min.", "r²SCAN single point, 8 runs: from 21 s (5 atoms, 1,750 k-points) to 2.8 min (49 atoms, 175 k-points) on 16 vCPUs (AMD EPYC), summing to 6.9 min.", "r²SCAN single point (5 atoms, 180 k-points): 11 s on 4 vCPUs (AMD EPYC).", "Together these used 2.5 vCPU-hours.", "Its runs, timed or not, include those on the perfect crystal, but not any shared ones behind its element's energy."]}}